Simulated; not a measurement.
{"formula": "Cd4ZnTe5", "space_group": "R3m", "property": "point defect", "of": {"defect": "interstitial Cd"}, "method": {"name": "r²SCAN+rVV10 supercell at one k-point, searched from several starting structures in PBEsol, corrected for its size, and set against HSE06's band edges", "program": "VASP 6.6.1, with our DFT code for the band edges and the permittivity, and pydefect 0.10.1 for the correction", "known_error": "This sort of defect wasn't checked systematically, but donors' levels deeper than 0.1 eV were 0.4 eV from measured ones on average, and anion vacancies' 0.6 eV; formation energies were 0.5 eV off for Schottky and Frenkel pairs, nearly all in halides, and a like calculation of neutral oxygen vacancies was 0.8 eV off."}, "notes": ["Charges from +2 to −2 were calculated, in a supercell of 70 atoms whose images lie 12.0 Å apart. There, at one mean-value k-point, away from Γ, VASP relaxed twelve defect structures with PBEsol, and then, with r²SCAN+rVV10, the best at each charge that the defect held. A relaxation stops, often at its first step in the second functional, once it is predicted to gain under 4 meV more in the first or 8 meV in the second, and that gain is counted. One that runs out of steps may have up to 50 meV left. The size correction (after Kumagai and Oba) uses a static permittivity of 10.5 to 10.7 by axis.", "The remaining notes are on the crystal's structure and ground state.", "Without spin–orbit coupling, a narrow gap in r²SCAN+rVV10 of a compound of Sb, Te, Hg or Tl can be too wide as well as too narrow.", "With spin–orbit coupling a gap in r²SCAN+rVV10 is usually too narrow, so it needn't be nearer the real one than the gap without."], "caution": "Some of these results are doubtful; see the notes after them.", "values": {"host_band_gap_eV": 1.57, "stable_charges": [2, 1, 0], "transition_levels": [{"charges": "+2/+1", "above_valence_band_eV": 1.1, "below_conduction_band_eV": 0.47}, {"charges": "+1/0", "above_valence_band_eV": 1.17, "below_conduction_band_eV": 0.4}], "formation_energy_with_fermi_level_at_valence_band_top_eV": {"+2": -0.23, "+1": 0.87, "0": 2.04, "-1": 4.34}, "formation_energy_with_fermi_level_in_mid_gap_eV": 1.34, "growth_for_these_energies": {"favours_the_defect": "most", "chemical_potentials_from_elements_at_0_K_eV": {"Cd": 0.0}, "in_equilibrium_with": ["the phases into which the crystal would decompose, in its place", "elemental Cd"]}, "opposite_growth": {"chemical_potentials_from_elements_at_0_K_eV": {"Cd": -1.03}, "in_equilibrium_with": ["the phases into which the crystal would decompose, in its place", "elemental Te", "solid CdTe from the Materials Project"], "adds_to_formation_energy_eV": 1.03}, "unpaired_electrons": {"+2": 0, "+1": 1, "0": 0}, "capture_of_a_carrier": {"charge_before": 1, "captures": "hole", "zero_phonon_line_eV": 1.1, "relaxation_energy_eV": 0.32, "mean_phonon_energy_meV": 17, "huang_rhys_factor": 19.4, "classical_barrier_to_nonradiative_capture_eV": 0.47, "emission_peak_if_radiative_eV": 0.78, "emission_width_at_300_K_eV": 0.31}}, "structure": {"cell": {"a": 4.543, "c": 55.94}, "sites": [["Cd", "3a", 0, 0, 0], ["Cd", "3a", 0, 0, 0.1969], ["Cd", "3a", 0, 0, 0.4015], ["Cd", "3a", 0, 0, 0.5985], ["Zn", "3a", 0, 0, 0.7997], ["Te", "3a", 0, 0, 0.1465], ["Te", "3a", 0, 0, 0.3512], ["Te", "3a", 0, 0, 0.5482], ["Te", "3a", 0, 0, 0.7526], ["Te", "3a", 0, 0, 0.9497]], "relaxed_in": "r²SCAN+rVV10", "starting_structure": "a calculated one from the Alexandria database"}, "ground_state": {"method": "r²SCAN+rVV10", "program": "our DFT code", "energy_above_hull_meV_per_atom": 14, "magnetic_order": "none"}, "notes_on_the_results": {"notes": ["Aligned by the mean electrostatic potential, HSE06's valence-band top lies 0.23 eV below r²SCAN+rVV10's, and its conduction-band bottom 0.21 eV above r²SCAN+rVV10's, whose gap is 1.14 eV with the supercell's settings. These values leave out spin–orbit coupling, which narrows the ground state's gap by 0.26 eV. Unless it is said below, a deep level stays put while those edges move, so its depth changes by that edge's shift.", "At a charge of +2, it has 4 Te at 2.85 to 2.89 Å, 3 Cd at 3.27 Å and 3 Zn at 3.26 to 3.29 Å. At a charge of +1, with one unpaired electron and 31% of the atoms' spin on one Cd, it has 4 Te at 2.95 Å, 3 Zn at 3.16 to 3.21 Å and 3 Cd at 3.25 to 3.28 Å. At a charge of 0, it has 3 Zn at 2.74 to 3.11 Å, 4 Te at 3.01 to 3.09 Å and 3 Cd at 3.31 to 3.47 Å.", "These energies put the crystal 14 meV per atom above its competing phases of other formulas, which is within the functional's error, so it is taken as level with them, which narrows the chemical potentials' range or fixes them.", "At a charge of +1 the defect can capture a hole from the valence-band top, which frees 1.10 eV. The atoms then move, by 3.7 amu^½ Å in mass-weighted distance, and give 0.32 eV to phonons, so the emission peaks at 0.78 eV. Of that relaxation, 0.08 eV is the correction for the cell's size, mostly for the ions' polarisation beyond it. The motion and its forces are only those within the cell. By the forces that set off that motion, the phonons' mean energy is 17 meV, and so the Huang–Rhys factor is 19. That makes the band 0.17 eV wide at half its height in the cold, and 0.31 eV at 300 K. The two states' parabolas cross 0.47 eV up, which is the classical barrier to capture without light. Any error in HSE06's gap passes into these energies. Stiff modes rule the phonons' mean energy, so the Huang–Rhys factor is a lower bound. In our tests in GaN, this method's emission peaks were 0.15 to 0.9 eV too low.", "With the Fermi level at the valence-band top, the formation energy is 7.00 eV at a charge of −2. By these runs that charge is never stable, and in a larger cell the defect may not keep it.", "With the Fermi level less than 0.11 eV above the valence-band top its energy is below zero, so it would form until it had pushed the Fermi level back.", "At a charge of −1, where it isn't stable, the last carriers may be the band's own, which only so small a cell holds near the defect. The charge +1 is stable by only 0.04 eV, which is within this method's error, so it may not be stable at all. Each charge's spin was chosen at a k-point that splits degenerate levels, and in PBEsol unless another came close there, so a higher one may be the true one. Only its likeliest places were calculated, so a lower one may have been missed. Only the nearest neighbours are listed, so longer bonds may be left out."]}, "run_times": {"this_property": ["Our DFT code, r²SCAN single point, 2 runs (10 atoms): 5 s (25 k-points) and 25 s (128 k-points) on 4 vCPUs.", "Our DFT code, r²SCAN single point with band energies (10 atoms, 25 k-points, bands at 35 k-points): 5 s on 16 vCPUs (AMD EPYC).", "Our DFT code, r²SCAN single point with band energies, 2 runs (10 atoms): 9 s (64 k-points, bands at 4 k-points) and 12 s (25 k-points, bands at 7 k-points) on 4 vCPUs (Intel Xeon 6975P-C).", "Our DFT code, HSE06 single point with band energies (10 atoms, 49 k-points, bands at 1 k-point): 85 s on 16 vCPUs (AMD EPYC).", "Our DFT code, r²SCAN DFPT Γ-point phonons, permittivity and Born charges with their ground state (10 atoms, 100 k-points, 200-point k-mesh for the density and further k-points of its own for the field's response): 9 s on one H100 GPU.", "pydefect, finite-size charge corrections, 15 runs: 2 to 3 s each on 4 vCPUs (AMD EPYC), summing to 35 s.", "Its runs, timed or not, include those on the perfect crystal, and any on an element, but not those behind its hull of competing phases."]}}